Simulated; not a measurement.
{"material": "A free film of non-polar orthorhombic (Pbcn) Hf0.5Zr0.5O2 with (010) faces, 6 layers of cations thick, at its crystal's own lattice, with 1 × (H2O taken up) on each face of the cell", "series": ["A free film of Hf0.5Zr0.5O2 with faces that come from the fluorite cube's {100}, 6 layers of cations thick, at its crystal's own lattice, with 1 × (H2O taken up) on each face of the cell. What changes is the phase and its face.", "A free film of non-polar orthorhombic (Pbcn) Hf0.5Zr0.5O2 with (010) faces, 6 layers of cations thick, at its crystal's own lattice, with both faces ended alike. What changes is the ending.", "A free film of a compound in the phase non-polar orthorhombic (Pbcn) with (010) faces, 6 layers of cations thick, at its crystal's own lattice, with 1 × (H2O taken up) on each face of the cell. What changes is the compound.", "A free film of non-polar orthorhombic (Pbcn) Hf0.5Zr0.5O2 with (010) faces, 6 layers of cations thick, at its crystal's own lattice, with n × (H2O taken up) on each face of the cell. What changes is the number n."], "method": "Plane-wave PAW DFT in VASP 6.6.1, with static nuclei and a 600 eV cutoff, on a neutral periodic film of Hf6Zr6O26H4 with 14 Å of vacuum and a dipole correction. It was cut from the crystal's r²SCAN+rVV10 structure (indexed on a cell of 4.949, 5.694 and 5.209 Å at 90.0°, 90.0° and 90.0°), with a face of 4.949 × 5.209 Å at 90.0°. Hf and Zr fill alternate planes, which cross the film. Energies are on a 2×2 k-mesh that is shifted off Γ. Levels are on a 2×2 one with Γ, which can miss a band's edge, and so are HSE06's energies, as differences from r²SCAN+rVV10's. One-shot HSE06 is HSE06's energy and levels on r²SCAN+rVV10's orbitals, without self-consistency. There is no vibrational energy, substrate or electrode. The learned potential PET-MAD, with an electrostatic term of ours, relaxed 1240 arrangements of a face on 2 cuts of the crystal, with the inside held, and then 60 whole films. It also relaxed 9 starts made from the forms that like films take at another thickness or strain, in a smaller cell or in a like compound, or from its own with Hf and Zr exchanged. With steps from PET-MAD, r²SCAN+rVV10 relaxed 9 structures, and this is the lowest that keeps the phase. The others ended -0.22, +0.38, +0.40, +0.49, +0.51, -0.81, -0.83 and -0.98 eV from it. No larger cell was searched, and no other phase unless this film or a like one fell into it. Every atom was free, with no symmetry. The other functionals' values are single points on that structure and on its crystal's. By our own marks, a film keeps its phase if at most a twentieth of its middle layers' bonds break, as few are new, and as vectors they lie within 0.35 Å of the crystal's on average. A bond that moves by over 1.2 Å counts as broken.", "known_errors": ["r²SCAN+rVV10's adsorption energies of water, with no vibrations, against 10 heats measured on oxides' powders: 39% off on average (our mark is 25%), and 10 are too large in size; the changes between them are 59% off (mark 50%), and 26 of 33 go the right way. This missed our marks.", "r²SCAN+rVV10's adsorption energies of water and ammonia, with no vibrations, against 6 from thermal desorption off single faces of TiO2 and MgO: 24% off on average (our mark is 25%), and 5 are too large in size; the changes between them are 40% off (mark 50%), and 6 of 6 go the right way. This met our marks.", "r²SCAN+rVV10's surface energies with water, against 7 measured on powders: 62% off on average (our mark is 25%), and 0 are too large in size; the changes between them are 92% off (mark 50%), and 13 of 17 go the right way. This missed our marks.", "The crystals' ionisation energies in HSE06, one-shot or self-consistent, against 9 from photoemission on oxides and GaN: 7% off on average (our mark is 10%), and 3 are too large in size; the changes between them are 71% off (mark 50%), and 24 of 27 go the right way. This missed our marks.", "A search with twice the effort, from another seed, found a lower form, by over 0.02 J/m², in 3 of 34 films with an ending or moved ions that keep their phase. The largest gain was 0.09 J/m², or 8% of their mean surface energy.", "The records give the forms so found, but a film with no such start may have missed as much.", "With hydrogen on the faces, the levels depend on which of several nearly tied arrangements is lowest. In 33 of our first 94 watered films with several forms, those within 0.1 eV of each other differed by over 0.5 eV in the vacuum's step, and by up to 1.9 eV, or 30% of an ionisation energy.", "In PBEsol, Quantum ESPRESSO's energies for each area differ from VASP's by 1.1% on average, in 82 of our bare films.", "On average over the 306 of our bare Hf0.5Zr0.5O2 films that had both, one-shot HSE06 differs from self-consistent HSE06 by 0.2% in the energy for each area, +0.05 eV (+0.6%) in the ionisation energy and +0.13 eV (+2.4%) in the gap."], "doubts": ["Some of these results are doubtful; see the notes after them."], "thickness_at_the_crystal's_density_nm": 1.71, "r²SCAN+rVV10_phase": "Of the 36 bonds that its middle has as cut, it has broken 0, and it has made 1 new. As vectors they lie 0.21 Å from the crystal's. The coordination there is 6.0. So it keeps its phase. It is only metastable, as another film that was found lies 0.98 eV a cell (82 meV per cation) lower in r²SCAN+rVV10, at the same lattice. Of the 36 bonds that that one's middle has as cut, it has broken 0, and it has made 6 new. As vectors they lie 0.39 Å from the crystal's. The coordination there is 6.7. So it has left its phase, as it was cut. Of the compound's crystals that we calculated, each turned and strained to fit, the nearest to its middle is monoclinic (P2₁/c), with the atoms a root-mean-square 0.20 Å off, and the next is non-polar orthorhombic (Pbcn), at 0.31 Å. That is no close fit.", "energies": {"about": "The film's energy over that of its crystal and the gases, for the area of its two faces, so it's their mean. The cell takes up 2 H2O, as free molecules at 0 K.", "surface_energy_J_per_m2": {"r²SCAN+rVV10": 0.599, "r²SCAN": 0.526, "PBEsol": 0.391, "LDA": 0.255, "one-shot HSE06": 0.574, "HSE06": 0.564, "spread_as_percent_of_the_main_value": 57}, "the_compound's_usual_phase": "monoclinic (P2₁/c)", "the_film's_energy_over_that_phase's_crystal_and_the_gases_meV_per_cation": {"r²SCAN+rVV10": 292.7, "r²SCAN": 248.3, "PBEsol": 251.1, "LDA": 262.9, "one-shot HSE06": 236.0, "HSE06": 235.5}, "its_own_crystal's_part_of_that_meV_per_cation": {"r²SCAN+rVV10": 131.9, "r²SCAN": 107.4, "PBEsol": 146.2, "LDA": 194.4, "one-shot HSE06": 82.2, "HSE06": 84.1}, "coverage": "3.88 × (H2O taken up) per nm²", "energy_of_the_change_from_the_bare_film_eV": {"for": "each (H2O taken up)", "r²SCAN+rVV10": -1.652, "r²SCAN": -1.444, "PBEsol": -1.5, "LDA": -2.045, "one-shot HSE06": -1.214, "HSE06": -1.223, "methods_agree_on_the_sign": "yes"}}, "r²SCAN+rVV10_stress": {"about": "The film's stress beyond its crystal's, as the mean of its two faces. It's positive where a face would shrink, and x is along the cell's first axis.", "surface_stress_N_per_m": {"xx": -2.34, "yy": 2.49, "xy": 1.58}}, "levels_eV": {"the_top's_vacuum_over_the_bottom's": {"r²SCAN+rVV10": 0.9, "r²SCAN": 0.91, "PBEsol": 0.83, "LDA": 0.81, "HSE06": 0.96}, "about_the_edges": "Against the vacuum beside each face. The film's own edges are its last filled and first empty levels, wherever in the film they lie. The crystal's edges are those of the bulk, placed by the mean potential at the middle layers' cations, so they leave out surface states and confinement.", "the_film's_own_edges": {"r²SCAN+rVV10": {"top": {"ionisation_energy": 7.49, "electron_affinity": 3.37}, "bottom": {"ionisation_energy": 6.59, "electron_affinity": 2.47}, "gap": 4.12}, "one-shot HSE06": {"top": {"ionisation_energy": 8.3, "electron_affinity": 2.9}, "bottom": {"ionisation_energy": 7.41, "electron_affinity": 2.0}, "gap": 5.4}, "HSE06": {"top": {"ionisation_energy": 8.3, "electron_affinity": 3.04}, "bottom": {"ionisation_energy": 7.34, "electron_affinity": 2.08}, "gap": 5.25}}, "the_crystal's_edges": {"r²SCAN+rVV10": {"top": {"ionisation_energy": 8.1, "electron_affinity": 2.9}, "bottom": {"ionisation_energy": 7.2, "electron_affinity": 2.01}, "gap": 5.19}, "one-shot HSE06": {"top": {"ionisation_energy": 8.86, "electron_affinity": 2.44}, "bottom": {"ionisation_energy": 7.96, "electron_affinity": 1.55}, "gap": 6.42}, "HSE06": {"top": {"ionisation_energy": 8.9, "electron_affinity": 2.59}, "bottom": {"ionisation_energy": 7.94, "electron_affinity": 1.63}, "gap": 6.31}}, "change_in_the_crystal's_ionisation_energy_from_the_bare_film_as_the_faces'_mean": {"r²SCAN+rVV10": -0.21, "one-shot HSE06": -0.21, "HSE06": -0.18, "methods_agree_on_the_sign": "yes"}}, "r²SCAN+rVV10_structure": {"about": "Coordinations are Hoppe's effective ones, with their weighted bond lengths. An anion's charge is Bader's, with its hydrogens'. A face's anions are those down to 1.2 Å under its outer layer of cations. As cut, each layer has cations at more than one height, and the spacings are between the layers' mean heights, not between single planes.", "space_group_within_0.05_A": "P1", "its_cut_leaves_two_like_faces": true, "the_crystal": {"coordination": 5.8, "bond_A": 2.089, "bader_charge_e": 2.68, "anions": ["8 O on 3 cations at 2.10 Å, -1.34 e"]}, "layers_of_cations_from_the_top": {"coordination": [5.2, 5.8, 5.9, 6.1, 6.2, 6.0], "bond_A": [2.06, 2.092, 2.097, 2.109, 2.116, 2.113], "bader_charge_e": [2.64, 2.68, 2.67, 2.67, 2.66, 2.65]}, "spacings_between_them_A": [2.82, 2.808, 2.745, 2.705, 2.625], "their_changes_from_the_crystal's_percent": [-1.0, -1.4, -3.6, -5.0, -7.8], "each_face's_anions_and_any_foreign_ones_inside": {"top": ["1 O on 2 cations at 1.97 Å, -1.25 e", "2 O on 3 cations at 2.11 Å, -1.34 e", "1 OH on 1 cation at 2.04 Å, -0.66 e", "1 OH on 2 cations at 2.15 Å, -0.70 e"], "bottom": ["1 O on 2 cations at 1.99 Å, -1.25 e", "1 O on 3 cations at 2.14 Å, -1.35 e", "2 OH on 2 cations at 2.16 Å, -0.68 e"]}, "cell_A": [[4.949, 0.0, 0.0], [0.0, 5.209, 0.0], [0.0, 0.0, 31.8]], "fractional_positions": {"H": "0.1400 0.9507 0.7793; 0.5441 0.0712 0.7575; 0.9465 0.2559 0.2389; 0.4442 0.5853 0.2207", "O": "0.2068 0.1132 0.7692; 0.6910 0.0149 0.7381; 0.2064 0.6011 0.7329; 0.7066 0.4651 0.6850; 0.2444 0.0974 0.6777; 0.7180 0.9638 0.6469; 0.2614 0.6049 0.6460; 0.7751 0.4748 0.5921; 0.2341 0.1079 0.5912; 0.2383 0.6052 0.5613; 0.7799 0.9697 0.5569; 0.7135 0.4490 0.5033; 0.2582 0.0673 0.5029; 0.2336 0.5531 0.4790; 0.7061 0.9337 0.4681; 0.7912 0.4024 0.4177; 0.2424 0.0143 0.4152; 0.2742 0.5022 0.3966; 0.7911 0.8845 0.3814; 0.6946 0.3615 0.3340; 0.2228 0.9453 0.3273; 0.2113 0.4442 0.3157; 0.6765 0.8509 0.2921; 0.8100 0.3771 0.2494; 0.1929 0.9972 0.2453; 0.3126 0.4951 0.2371", "Zr": "0.0155 0.2805 0.7194; 0.5025 0.2922 0.6300; 0.0166 0.2971 0.5399; 0.4700 0.2640 0.4524; 0.0207 0.2205 0.3671; 0.4637 0.1985 0.2791", "Hf": "0.4713 0.7788 0.6968; 0.9986 0.7990 0.6088; 0.5070 0.7745 0.5223; 0.9872 0.7323 0.4372; 0.5019 0.6892 0.3524; 0.0357 0.7029 0.2753"}}, "notes_on_the_results": {"doubts": ["Any faces with which it leaves its phase are passed over, so its faces needn't be those that it has at other thicknesses.", "The bare film that its change counts from is only metastable, 0.08 J/m² over one that has left the phase, in r²SCAN+rVV10.", "No barrier towards the lower film was calculated, so this one may only rest on a shoulder on the way there."]}, "run_times": ["a crystal's r²SCAN+rVV10 relaxation in VASP, with steps from PET-MAD, 5 runs (12 to 24 atoms): 246 to 776 s each on 16 vCPUs (AMD EPYC, Intel Xeon).", "a search of the faces with the learned potential PET-MAD, 6 runs (36 to 42 atoms): 258 to 772 s each on 16 vCPUs (AMD EPYC, Intel Xeon).", "a film's r²SCAN+rVV10 relaxation in VASP, with steps from PET-MAD, 13 runs (36 to 42 atoms): 436 to 2,134 s each on 16 vCPUs (AMD EPYC, Intel Xeon).", "relaxations with the learned potential PET-MAD, 5 runs (36 to 42 atoms): 41 to 69 s each on 8 vCPUs (AMD EPYC, Intel Xeon).", "a film's single points in VASP, in r²SCAN+rVV10, r²SCAN, PBEsol and the LDA, with Bader's charges by critic2, 2 runs (36 to 42 atoms): 601 to 693 s each on 16 vCPUs (AMD EPYC, Intel Xeon).", "a film's one-shot HSE06 single point in VASP, after one in r²SCAN+rVV10, 2 runs (36 to 42 atoms): 423 to 451 s each on 16 vCPUs (AMD EPYC, Intel Xeon).", "a film's HSE06 single point in VASP, after one in r²SCAN+rVV10, 2 runs (36 to 42 atoms): 2,782 to 5,115 s each on 32 vCPUs (AMD EPYC).", "a crystal's single points in VASP, in r²SCAN+rVV10, r²SCAN, PBEsol and the LDA, with Bader's charges by critic2 (12 atoms): 136 s on 8 vCPUs (Intel Xeon).", "a crystal's one-shot HSE06 single point in VASP, after one in r²SCAN+rVV10, 3 runs (12 atoms): 123 to 210 s each on 8 vCPUs (AMD EPYC).", "a crystal's HSE06 single point in VASP, after one in r²SCAN+rVV10 (12 atoms): 802 s on 16 vCPUs (AMD EPYC).", "a crystal's single points in VASP, in r²SCAN+rVV10, r²SCAN, PBEsol and the LDA, with Bader's charges by critic2, 2 runs (12 atoms): 199 to 322 s each on 16 vCPUs (AMD EPYC, Intel Xeon).", "a crystal's HSE06 single point in VASP, after one in r²SCAN+rVV10, 2 runs (12 atoms): 631 to 929 s each on 32 vCPUs (AMD EPYC, Intel Xeon).", "a molecule's r²SCAN+rVV10 relaxation in VASP, and its single points in the other functionals (3 atoms): 457 s on 16 vCPUs (AMD EPYC)."]}